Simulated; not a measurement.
{"title": "Next cycle's ligand exchange, on α-cristobalite SiO₂(101) with 4.9 single silanols per nm²: first LaCp₃ binds at O–H and loses Cp as CpH; then H₂O replaces the grafted group's Cp with OH, releasing CpH (twice); and in this step HfCl₄ binds at the grafted group's O–H and loses Cl as HCl", "sort": "next cycle's ligand exchange", "process": "Steps of this sort occur in a precursor's half-cycle of atomic layer deposition. These molecules and this surface are one of many combinations that were calculated for comparison, and need not be a working process.", "equation": "La–O–H* + HfCl₄ → La–O–HfCl₃* + HCl", "notation": "A star marks what is bound to the surface. The atoms before a grafted atom count the surface's hydrogens that its ligands have taken, and it may be bonded to more. Cp is cyclopentadienyl.", "surface": "α-cristobalite SiO₂(101) with 4.9 single silanols per nm², carrying the product of O–H* + LaCp₃ → O–La(C₅H₅)₂* + CpH, and then of O–La(C₅H₅)₂* + H₂O → O–La(C₅H₅)(OH)* + CpH, and then of O–La(C₅H₅)(OH)* + H₂O → O–La(OH)₂* + CpH. As first prepared, its La atom was bonded to two O and two OH of the face's own", "molecules": ["LaCp₃, tris(cyclopentadienyl)lanthanum", "H₂O, water", "HfCl₄, hafnium tetrachloride", "HCl, hydrogen chloride"], "series": [{"series": "on α-cristobalite SiO₂(101) with 4.9 single silanols per nm²: first LaCp₃ binds at O–H and loses Cp as CpH; then H₂O replaces the grafted group's Cp with OH, releasing CpH (twice); and in this step MCl₄ binds at the grafted group's O–H and loses Cl as HCl", "what_changes": "the central atom M", "here": "Hf"}, {"series": "on α-cristobalite SiO₂(101) with 4.9 single silanols per nm²: first LaCp₃ binds at O–H and loses Cp as CpH; then H₂O replaces the grafted group's Cp with OH, releasing CpH (twice); and in this step HfL₄ binds at the grafted group's O–H and loses L as HL", "what_changes": "the ligand L", "here": "Cl"}, {"series": "on α-cristobalite SiO₂(101) with 4.9 single silanols per nm², at a grafted M–OH: HfCl₄ binds at O–H and loses Cl as HCl", "what_changes": "the hydroxide or amide that is grafted beneath", "here": "La(OH)₂"}], "method": {"slab": "The slab was cut from the bulk crystal, with two sheets of tetrahedra. Its lowest layers are held at the bulk's places, and their cut bonds are capped with H. Its top was annealed with the learned potential PET-MAD-S 1.6, and r²SCAN+rVV10 then chose among several forms. The cell has r²SCAN+rVV10's own lattice constants. For this record DFT relaxed all but the 40 held atoms of the slab's 116 (LaSi₃₂H₁₇O₆₆), in a periodic cell of 12.86 by 12.86 Å at 99° (1.63 nm²) that is 25 Å high.", "dft": "Plane-wave PAW DFT in our DFT code, with a cutoff of 540 eV (around which the plane waves fade out), the Γ point alone, Gaussian smearing of 0.01 eV and a dipole correction. Each gas is one molecule in a box, at the same cutoff. Structures were converged on r²SCAN+rVV10's own forces, to 0.03 eV/Å unless a doubt says otherwise, by our optimiser, in which a learned potential only chooses the next point. Each energy is then a single point with a search for lower electronic states, magnetic ones included. The values in HSE06-D3(BJ), rev-vdW-DF2, RPBE and ωB97M-V are such single points on r²SCAN+rVV10's structures, and not those methods' own minima or saddles. RPBE has no dispersion term, so can put a state that dispersion binds, as it does a large adsorbed molecule, far too high.", "search": "Paths were searched with the potential PET-MAD (PET-MAD-S 1.6, learned from r²SCAN without spin), with D3(BJ) added. From 4 choices of reacting atoms it relaxed 282 poses with the bonds half made, tried to climb from 33 of them to saddles, and drove the bonds from 20 other starts, and found 23 paths, repeats included. A second learned potential made 177 further searches for saddles and relaxed 200 poses of the adsorbed gas. 8 of the lowest paths were then tried in DFT. The record gives one that runs downhill from the gas if there is one, and otherwise the lowest, preferring those without side reactions. Each saddle has a negative curvature in DFT, and was followed down on both sides. A lower path, or another reaction altogether, may exist. Any barrier between the gas and the path's start wasn't searched for in DFT.", "zero_point_terms": "They are harmonic, from the vibrations of 10 atoms at and around the reacting bonds, with all the others held. Each is for r²SCAN+rVV10's own states, and needn't suit a method whose value is between others.", "warnings": "The optimiser's points go through the program's interface for dynamics, which can warn of a trajectory's energy whenever the search jumps to an unrelated structure. A real change of electronic state at a given structure shows against its single point, and is then listed as a doubt."}, "known_errors": ["This sort of step missed our check against measurements. Against 4 measured apparent activation energies, of silanes with silica's OH and of water with Al–CH₃, with zero-point terms added, r²SCAN+rVV10 was off by 0.27 eV on average (31% of their mean size), and too low in 2. On the same structures the error was 0.26 eV (30%) in HSE06-D3(BJ), 0.28 eV (33%) in rev-vdW-DF2, 0.48 eV (56%) in RPBE. Of 5 differences over 0.3 eV between those cases, r²SCAN+rVV10 had the right sign in 3, and was off by 0.45 eV (55%) on average. One reference was measured in supercritical CO₂, and one is our slope through two measured rates. No barrier of a metal precursor, or on a nitride, was checked. As a rough test of energies, one molecule's ligand exchanges in r²SCAN+rVV10 released this share of a whole cycle's measured heat, which includes the film's condensation: 72% for Al₂O₃.", "In 97 random steps of this kind, searched with one potential, a second search with twice the tries found a path more than 0.1 eV lower, or one with no barrier, in 16, where barriers averaged 0.9 eV. Three slower ones hadn't ended, and neither search can find a mechanism that wasn't among its routes.", "On our structures, mostly of non-metals, VASP's single points repeated 133 of r²SCAN+rVV10's barriers to 0.008 eV on average (1% of their mean size), and 159 reaction energies to 0.012 eV (1%). A finer k-mesh moved such values by under 0.01 eV on average (under 1%), and by 0.17 eV at most.", "Energies are electronic ones, extrapolated to no smearing, with no zero-point, thermal or entropy terms and no spin–orbit coupling. They hold for this slab and coverage, and the slab's size wasn't varied for this case."], "doubts": ["Some of these results are doubtful; see the notes after them."], "reacting_bonds": {"site_and_mechanism": "at an OH bonded to one La, with that group's own hydrogen", "bonds_to_form": ["H116–Cl118", "Hf117–O115"], "bonds_to_break": ["O115–H116"], "bonds_free_to_break_or_stay": ["Hf117–Cl118"]}, "outcome": "One saddle was found on the path. The path's largest rise is from the path's start to the products apart.", "values": [{"quantity": "barrier"}, {"quantity": "saddle's energy from the gas"}, {"quantity": "reverse barrier"}, {"quantity": "largest rise"}, {"quantity": "adsorption energy"}, {"quantity": "reaction energy"}, {"quantity": "reaction energy to the lowest product found"}, {"quantity": "reaction energy before anything leaves"}, {"quantity": "desorption energy of what leaves"}], "notes": ["The first path began above the adsorbed complex, and had its top at -0.67 eV from the reactants apart in r²SCAN+rVV10. So the potential also drove the step's bonds from that complex, and DFT tried the lowest of those paths. This record gives the second path. The first's last energy is -0.26 eV.", "In the search for the lowest product the protons around the graft could move. So its bridging O usually keeps an H, with a neighbouring group having lost one instead, and the graft can gain a further bond to the surface. The equation shows neither."], "states": {"about": "All of these are r²SCAN+rVV10's, unless a key names another method. An atom's number is its place in the cell, and a bonded neighbour is any atom within about 1.3 times the sum of the covalent radii, which at a saddle can be a mere contact. Energies count from the surface before the step, with any arriving gas far away. An imaginary wavenumber is from DFT's curvature along a direction that the optimiser's model gave, so its size is a lower limit. Stiff vibrations are the harmonic ones above 1300 cm⁻¹, of the atoms around the reacting bonds alone. A slab's gap and edges are those of the whole thin slab at its k-points, surface states and underside included, so they aren't the material's own. Where a molecule has no bound empty level, its LUMO is a state of its box. The dipole is the whole cell's, and is positive where its positive end is on top.", "in_order": [{"state": "the surface before the step", "is": "a minimum", "lengths_Å": {"O115–H116": 0.96}, "stiff_vibrations_per_cm": [3593, 3684, 3894], "bonded_neighbours_Å": {"O115": "H116 0.96, La111 2.14", "H116": "O115 0.96"}, "bader_charges_e": {"O115": -1.29, "H116": 0.57}, "gap_eV": {"r²SCAN+rVV10": 5.23, "HSE06-D3(BJ)": 6.2}, "band_edges_from_the_vacuum_eV": {"r²SCAN+rVV10": {"highest_filled": -6.8, "lowest_empty": -1.57}, "HSE06-D3(BJ)": {"highest_filled": -7.67, "lowest_empty": -1.47}}, "dipole_e_Å": 0.08}, {"state": "the arriving gas", "is": "a molecule of HfCl₄", "lengths_Å": {"Hf117–Cl118": 2.3}, "bonded_neighbours_Å": {"Hf117": "Cl119 2.30, Cl118 2.30, Cl120 2.30, Cl121 2.30", "Cl118": "Hf117 2.30"}, "bader_charges_e": {"Hf117": 2.39, "Cl118": -0.6}, "homo_lumo_gap_eV": {"r²SCAN+rVV10": 5.88, "HSE06-D3(BJ)": 6.82}}, {"state": "the path's start", "is": "a minimum", "energy_eV": -2.72, "lengths_Å": {"H116–Cl118": 3.79, "Hf117–O115": 2.07, "O115–H116": 0.96, "Hf117–Cl118": 2.34}, "stiff_vibrations_per_cm": [3407, 3727, 3813], "bonded_neighbours_Å": {"O115": "H116 0.96, Hf117 2.07, La111 2.49", "H116": "O115 0.96", "Hf117": "O115 2.07, O104 2.33, Cl118 2.34, Cl120 2.37, Cl121 2.44, Cl119 2.54", "Cl118": "Hf117 2.34"}, "bader_charges_e": {"O115": -1.29, "H116": 0.6, "Hf117": 2.57, "Cl118": -0.64, "sum over the atoms from the gas": -0.14}, "gap_eV": {"r²SCAN+rVV10": 5.16, "HSE06-D3(BJ)": 6.15}, "dipole_e_Å": -0.19, "other_bonds_since_the_reactants": "O104–Hf117 and La111–Cl119 formed, and O104–La111 parted"}, {"state": "the saddle", "is": "a saddle", "energy_eV": -0.9, "lengths_Å": {"H116–Cl118": 1.3, "Hf117–O115": 1.87, "O115–H116": 2.2, "Hf117–Cl118": 2.85}, "angles_deg": {"O115–H116–Cl118": 124, "Hf117–Cl118–H116": 70, "H116–O115–Hf117": 83, "Cl118–Hf117–O115": 79}, "imaginary_wavenumber_per_cm": 126, "stiff_vibrations_per_cm": [2732, 3099, 3732], "bonded_neighbours_Å": {"O115": "Hf117 1.87, La111 2.34", "H116": "Cl118 1.30", "Hf117": "O115 1.87, O104 2.15, Cl120 2.38, Cl119 2.50, Cl121 2.54, Cl118 2.85", "Cl118": "H116 1.30, Hf117 2.85"}, "bader_charges_e": {"O115": -1.24, "H116": 0.36, "Hf117": 2.53, "Cl118": -0.34}, "gap_eV": {"r²SCAN+rVV10": 4.97, "HSE06-D3(BJ)": 5.99}, "dipole_e_Å": 0.26, "other_bonds_since_the_reactants": "O104–Hf117 and La111–Cl119 formed, and O104–La111 parted"}, {"state": "the path's end", "is": "a minimum", "energy_eV": -1.08, "lengths_Å": {"H116–Cl118": 1.31, "Hf117–O115": 1.85, "O115–H116": 3.71, "Hf117–Cl118": 2.75}, "stiff_vibrations_per_cm": [2537, 3158, 3733], "bonded_neighbours_Å": {"O115": "Hf117 1.85, La111 2.31", "H116": "Cl118 1.31", "Hf117": "O115 1.85, O104 2.16, Cl120 2.44, Cl119 2.49, Cl121 2.55, Cl118 2.75", "Cl118": "H116 1.31, Hf117 2.75"}, "bader_charges_e": {"O115": -1.21, "H116": 0.38, "Hf117": 2.52, "Cl118": -0.37}, "gap_eV": {"r²SCAN+rVV10": 5.03, "HSE06-D3(BJ)": 6.08}, "dipole_e_Å": 0.35, "other_bonds_since_the_reactants": "O104–Hf117 and La111–Cl119 formed, and O104–La111 parted"}, {"state": "the surface after the step", "is": "a minimum", "lengths_Å": {"Hf117–O115": 1.86}, "stiff_vibrations_per_cm": [3253, 3734], "bonded_neighbours_Å": {"O115": "Hf117 1.86, La111 2.27", "Hf117": "O115 1.86, O104 2.19, Cl120 2.34, Cl119 2.41, Cl121 2.53"}, "bader_charges_e": {"O115": -1.22, "Hf117": 2.5}, "gap_eV": {"r²SCAN+rVV10": 5.65, "HSE06-D3(BJ)": 6.67}, "band_edges_from_the_vacuum_eV": {"r²SCAN+rVV10": {"highest_filled": -7.61, "lowest_empty": -1.96}, "HSE06-D3(BJ)": {"highest_filled": -8.3, "lowest_empty": -1.64}}, "dipole_e_Å": 0.0, "other_bonds_since_the_reactants": "O104–Hf117 and La111–Cl119 formed, and O104–La111 parted"}, {"state": "the leaving gas", "is": "a molecule of HCl", "lengths_Å": {"H116–Cl118": 1.28}, "stiff_vibrations_per_cm": [2970], "bonded_neighbours_Å": {"H116": "Cl118 1.28", "Cl118": "H116 1.28"}, "bader_charges_e": {"H116": 0.29, "Cl118": -0.29}, "homo_lumo_gap_eV": {"r²SCAN+rVV10": 7.77, "HSE06-D3(BJ)": 8.29}}]}, "structures": {"about": "Positions in Å of the reacting groups and the atoms that hold them, with the vacuum along +z. The slab is periodic in its plane, so two bonded atoms may be printed a cell apart. The minima and saddles are r²SCAN+rVV10's.", "the path's start": "O104 7.08 -1.36 14.17; La111 3.69 0.05 15.31; O115 6.06 0.66 15.76; H116 6.42 1.53 15.56; Hf117 7.39 -0.80 16.40; Cl118 7.43 -0.35 18.70; Cl119 5.21 -2.09 16.63; Cl120 9.24 0.57 15.81; Cl121 8.58 -2.92 16.35", "the saddle": "O104 7.06 -1.49 14.06; La111 3.86 0.13 15.28; O115 6.15 0.49 15.65; H116 6.74 1.24 17.63; Hf117 7.26 -0.94 16.13; Cl118 7.14 0.48 18.60; Cl119 5.19 -2.01 17.04; Cl120 9.42 0.07 16.07; Cl121 8.28 -3.26 16.31", "the path's end": "O104 7.09 -1.49 14.08; La111 3.80 0.14 15.31; O115 6.07 0.45 15.61; H116 8.60 0.17 18.31; Hf117 7.18 -0.93 16.16; Cl118 7.52 -0.36 18.83; Cl119 5.14 -2.01 17.07; Cl120 9.32 0.24 16.23; Cl121 8.32 -3.21 16.28"}, "notes_on_the_results": {"doubts": ["The search met a form of the surface 0.32 eV below the one that it began from, and energies count from the lower. A state that doesn't share that form may be too high by about as much.", "This path's product lies 0.7 eV above the lowest that was found in r²SCAN+rVV10, so the rise to it is this path's alone, and the step's may be far lower."]}, "run_times": ["search for the lowest product with the learned potential PET-MAD and D3(BJ), 4 runs (121 to 143 atoms): 236 to 892 s each on 16 vCPUs (AMD EPYC, Intel Xeon).", "first guesses at the step's saddles with the learned potential PET-MAD and D3(BJ), 4 runs (121 to 143 atoms): 387 to 505 s each on 16 vCPUs (AMD EPYC, Intel Xeon).", "relaxations with a learned potential, and not DFT, 5 runs (116 to 132 atoms): 24 to 66 s each on one shared H100.", "checks of the proposed structures with the learned potential PET-MAD and D3(BJ), 5 runs (121 to 143 atoms): 57 to 380 s each on 8 vCPUs (AMD EPYC, Intel Xeon).", "r²SCAN+rVV10 relaxation in our DFT code, with the learned potential PET-MAD choosing the steps, 27 runs (112 to 132 atoms): 32 to 226 s each on 16 vCPUs (AMD EPYC, AMD EPYC 9755, Intel Xeon, Intel Xeon 6975P-C).", "r²SCAN+rVV10 single point in our DFT code, with a search for lower electronic states, 33 runs (112 to 132 atoms): 43 to 238 s each on 16 vCPUs (AMD EPYC, AMD EPYC 9755, Intel Xeon).", "r²SCAN+rVV10 relaxation of a molecule in our DFT code, with the learned potential PET-MAD choosing the steps (31 atoms): 44 s on 16 vCPUs (AMD EPYC).", "r²SCAN+rVV10 single point of a molecule in our DFT code, with a search for lower electronic states (31 atoms): 30 s on 16 vCPUs (AMD EPYC).", "r²SCAN+rVV10 relaxation of a molecule in our DFT code, with the learned potential PET-MAD choosing the steps, 4 runs (2 to 5 atoms): 12 to 40 s each on 8 vCPUs (AMD EPYC, AMD EPYC 9755, Intel Xeon).", "r²SCAN+rVV10 single point of a molecule in our DFT code, with a search for lower electronic states, 4 runs (2 to 5 atoms): 15 to 44 s each on 8 vCPUs (AMD EPYC, AMD EPYC 9755, Intel Xeon).", "search for the step's paths with the learned potential PET-MAD and D3(BJ) (121 atoms): 4,939 s on 16 vCPUs (AMD EPYC).", "searches for saddles and their ends with a learned potential, and not DFT, 3 runs (121 atoms): 36 to 54 s each on one shared H100.", "turning groups about their bonds, with no energies: 2 s on 4 vCPUs (Intel Xeon).", "r²SCAN+rVV10 search for saddles and their ends in our DFT code, with the learned potential PET-MAD choosing the steps, 2 runs (121 atoms): 697 to 13,635 s each on 16 vCPUs (AMD EPYC 9755, Intel Xeon).", "relaxations with the learned potential PET-MAD and D3(BJ), 2 runs (119 atoms): 56 to 264 s each on 16 vCPUs (AMD EPYC, Intel Xeon).", "rev-vdW-DF2 single point in our DFT code, with a search for lower electronic states, 3 runs (116 to 119 atoms): 49 to 63 s each on 16 vCPUs (Intel Xeon, Intel Xeon 6975P-C).", "RPBE single point in our DFT code, with a search for lower electronic states, 3 runs (116 to 119 atoms): 29 to 50 s each on 16 vCPUs (AMD EPYC, AMD EPYC 9755, Intel Xeon).", "HSE06-D3(BJ) single point in our DFT code, with a search for lower electronic states, 2 runs (116 to 119 atoms): 14 to 19 s each on one H100.", "ωB97M-V single point in our DFT code, with a search for lower electronic states, 2 runs (116 to 119 atoms): 31 to 32 s each on one H100.", "rev-vdW-DF2 single point of a molecule in our DFT code, with a search for lower electronic states, 3 runs (2 to 5 atoms): 22 to 41 s each on 8 vCPUs (AMD EPYC, AMD EPYC 9755, Intel Xeon).", "RPBE single point of a molecule in our DFT code, with a search for lower electronic states, 3 runs (2 to 5 atoms): 8 to 18 s each on 8 vCPUs (AMD EPYC, AMD EPYC 9755, Intel Xeon).", "HSE06-D3(BJ) single point of a molecule in our DFT code, with a search for lower electronic states, 3 runs (2 to 5 atoms): 12 to 31 s each on 8 vCPUs (AMD EPYC, AMD EPYC 9755, Intel Xeon).", "ωB97M-V single point of a molecule in our DFT code, with a search for lower electronic states, 3 runs (2 to 5 atoms): 49 to 106 s each on 8 vCPUs (AMD EPYC, AMD EPYC 9755, Intel Xeon).", "HSE06-D3(BJ) single point in our DFT code, with a search for lower electronic states (116 atoms): 399 s on 16 vCPUs (Intel Xeon).", "ωB97M-V single point in our DFT code, with a search for lower electronic states (116 atoms): 1,556 s on 16 vCPUs (Intel Xeon).", "rev-vdW-DF2 single points on 4 structures in our DFT code, with a search for lower electronic states, 2 runs (121 atoms): 281 to 336 s each on 16 vCPUs (AMD EPYC 9755, Intel Xeon).", "RPBE single points on 4 structures in our DFT code, with a search for lower electronic states, 2 runs (121 atoms): 158 to 247 s each on 16 vCPUs (AMD EPYC, AMD EPYC 9755).", "HSE06-D3(BJ) single points on 4 structures in our DFT code, with a search for lower electronic states (121 atoms): 850 s on 16 vCPUs (AMD EPYC).", "ωB97M-V single points on 4 structures in our DFT code, with a search for lower electronic states (121 atoms): 12,145 s on 16 vCPUs (Intel Xeon).", "r²SCAN+rVV10 force constants by finite differences in our DFT code, 10 runs (116 to 121 atoms): 439 to 1,103 s each on 16 vCPUs (AMD EPYC, AMD EPYC 9755, Intel Xeon).", "r²SCAN+rVV10 force constants by finite differences in our DFT code, 3 runs (2 to 5 atoms): 41 to 82 s each on 8 vCPUs (AMD EPYC, AMD EPYC 9755, Intel Xeon).", "search for paths from the adsorbed complex with the learned potential PET-MAD and D3(BJ) (121 atoms): 1,717 s on 8 vCPUs (AMD EPYC).", "r²SCAN+rVV10 search for a saddle in our DFT code, with the learned potential PET-MAD choosing the steps (121 atoms): 246 s on 16 vCPUs (AMD EPYC 9755).", "HSE06-D3(BJ) single points on 4 structures in our DFT code, with a search for lower electronic states (121 atoms): 73 s on one H100.", "ωB97M-V single points on 4 structures in our DFT code, with a search for lower electronic states (121 atoms): 114 s on one H100."]}